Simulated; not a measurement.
{"formula": "K2SbF6", "space_group": "P4_2/mnm", "property": "electric field gradients and quadrupole couplings", "method": {"name": "r²SCAN", "program": "dft", "known_error": "In our tests on 74 crystals, none a known magnet or with a U, 83 quadrupole couplings lay typically 10% from the measured ones, but small ones can be far off, and in four salts with nearly degenerate d orbitals Fe's Mössbauer splittings were mostly 1.6 to 3 times too large."}, "notes": ["The gradients are for atoms at rest. Vzz is the tensor's principal value of largest size. A coupling is the size of eQVzz/h, for the isotope's tabulated quadrupole moment Q (Stone, IAEA, INDC(NDS)-0833, 2021). A site's number counts its element's sites in the structure's order.", "Spin–orbit coupling is left out, which can move the gradients at and beside Sb. In our tests it moved some heavy elements' by next to nothing, and Bi's in Bi₂Se₃ by over half.", "The gradients are those of the magnetic state, whose order, uneven filling of the orbitals or slight distortion can give a site a gradient or an asymmetry that the structure's symmetry forbids. Where it makes a site's atoms differ, the largest is given. An NQR line leaves out the hyperfine field of that order, which would split it.", "The remaining notes are on the crystal's structure and ground state.", "r²SCAN can choose the wrong magnetic order, or give one to a crystal that really has none."], "caution": "The crystal's structure or ground state is in some doubt; see the notes after the results.", "structure": {"cell": {"a": 5.586, "c": 11.382}, "sites": [["K", "4e", 0, 0, 0.3365], ["Sb", "2a", 0, 0, 0], ["F", "4f", 0.2582, 0.2582, 0], ["F", "8j", 0.3253, 0.3253, 0.3676]], "relaxed_in": "r²SCAN", "starting_structure": "a guess, made by putting other elements into a known structure and scaling its cell"}, "values": {"sites": {"K": {"Vzz_1e21_V_per_m2": 1.1, "asymmetry": 0.68, "isotope": "39K", "quadrupole_coupling_size_MHz": 1.6, "highest_NQR_line_MHz": 0.86}, "Sb": {"Vzz_1e21_V_per_m2": 2.73, "asymmetry": 0.57, "Vzz_axis": "at right angles to c", "isotope": "121Sb", "quadrupole_coupling_size_MHz": 35.8, "highest_NQR_line_MHz": 10.2}, "F1": {"Vzz_1e21_V_per_m2": 11.3, "asymmetry": 0.07}, "F2": {"Vzz_1e21_V_per_m2": 10.9, "asymmetry": 0.07}}}, "ground_state": {"method": "r²SCAN", "program": "dft", "energy_above_hull_meV_per_atom": 113, "magnetic_order": "antiferromagnetic", "kind_of_order_is_decided_in_this_method": false}, "notes_on_the_results": {"notes": ["By Löwdin's projections, Sb's p orbital along the axis of Vzz holds 0.46 electrons, and the two across it 0.47 each on average. These counts move charge from anions to cations, so they compare only between sites with like neighbours, and to about 0.03 electron. In our tests an imbalance of under 0.2 electron followed the gradient poorly.", "The remaining notes are on the crystal's structure and ground state.", "The magnetic order is undecided, since the lowest states are too close to rank with confidence.", "The gap depends on the order: in r²SCAN and on the same k-points, another state, with a net moment of 1.0 μB per formula unit, has a gap that is 0.26 eV narrower.", "Where a spin is spread over several atoms, as here, the gap in r²SCAN was typically about half of HSE06's in our tests.", "By the formula's charges, its Sb has a partly filled s shell, so in the real crystal those ions may split into two valences, and have no moments. In our tests the lowest forms of BaBiO₃, SrBiO₃ and BiO₂ had two Bi sites and no moments."]}, "run_times": {"this_property": ["r²SCAN single point with electric field gradients (36 atoms, 64 k-points, spin-polarised): 53 s on 16 vCPUs (Intel Xeon).", "r²SCAN single point (36 atoms, 64 k-points, spin-polarised): 50 s on 16 vCPUs (Intel Xeon).", "Together these used 27 vCPU-minutes."]}}